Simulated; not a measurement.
{"series": "Guests making the same hops into vacancies of amorphous Ta₂N: hop 4, between sites of Ta", "what_changes": "the guest", "about": "These values are gathered from the members' own records, and the series may have further members that aren't given here. A pair of members is compared in the methods that have both. The methods disagree on it if two put it in opposite orders, each by more than any stated margin, and it's otherwise too close to tell if one is within that margin. Signs are counted likewise. A percentage is null where the mean size is within the margin. Agreement between methods doesn't show that they're right.", "quantities": [{"quantity": "the energy of putting the guest on that site, against both elements, in eV", "methods_and_checks": ["Plane-wave PAW DFT, on paths that a learned potential proposed, in cells of 100 to 120 atoms that learned potentials quenched. The other methods are single points on them, and PBEsol's and RPBE's are scaled to their own volumes. This sort of host hasn't been checked. In metallic glasses, changes between guests in the main method's mean activation over the host's own atom missed those in measured activation energies of diffusion by 105% of their size. Sites differ, and one guest's barriers in one host scatter by a median 60% of their mean."], "members": [{"member": "Li", "r²SCAN": 0.12, "PBEsol": 0.28, "RPBE": -0.03}, {"member": "Be", "r²SCAN": 1.34, "PBEsol": 1.52, "RPBE": 1.18}, {"member": "B", "note": "With no vacancy beside it, the guest slid 1.5 Å off the site.", "r²SCAN": 1.79, "PBEsol": 1.98, "RPBE": 1.58}, {"member": "Na", "r²SCAN": 1.44, "PBEsol": 1.76, "RPBE": 1.47}, {"member": "Mg", "r²SCAN": 0.38, "PBEsol": 0.59, "RPBE": 0.4}, {"member": "Al", "r²SCAN": 0.73, "PBEsol": 0.9, "RPBE": 0.76}, {"member": "Si", "r²SCAN": 2.48, "PBEsol": 2.54, "RPBE": 2.32}, {"member": "P", "r²SCAN": 3.11, "PBEsol": 3.08, "RPBE": 2.8}, {"member": "K", "r²SCAN": 4.05, "PBEsol": 4.19, "RPBE": 4.08}, {"member": "Ti", "r²SCAN": -1.32, "PBEsol": -1.24, "RPBE": -1.2}, {"member": "V", "r²SCAN": -0.14, "PBEsol": -0.01, "RPBE": -0.02}, {"member": "Fe"}, {"member": "Co"}, {"member": "Ni"}, {"member": "Cu", "r²SCAN": 2.28, "PBEsol": 2.52, "RPBE": 2.16}, {"member": "Zn", "r²SCAN": 2.12, "PBEsol": 2.4, "RPBE": 2.1}, {"member": "Ga", "r²SCAN": 2.45, "PBEsol": 2.6, "RPBE": 2.38}, {"member": "Ge", "r²SCAN": 3.3, "PBEsol": 3.13, "RPBE": 2.88}, {"member": "Y", "r²SCAN": -0.21, "PBEsol": -0.29, "RPBE": -0.28}, {"member": "Zr", "r²SCAN": -0.96, "PBEsol": -0.93, "RPBE": -0.95}, {"member": "Nb", "r²SCAN": -0.08, "PBEsol": -0.08, "RPBE": -0.09}, {"member": "Mo", "r²SCAN": 1.24, "PBEsol": 1.12, "RPBE": 1.12}, {"member": "Ru", "r²SCAN": 2.11, "PBEsol": 2.22, "RPBE": 2.03}, {"member": "Rh", "r²SCAN": 1.89, "PBEsol": 2.12, "RPBE": 1.71}, {"member": "Pd", "r²SCAN": 2.26, "PBEsol": 2.44, "RPBE": 2.07}, {"member": "Ag", "r²SCAN": 3.46, "PBEsol": 3.62, "RPBE": 3.29}, {"member": "In", "r²SCAN": 3.59, "PBEsol": 3.81, "RPBE": 3.63}, {"member": "Sn", "r²SCAN": 3.8, "PBEsol": 3.82, "RPBE": 3.5}, {"member": "Sb", "r²SCAN": 4.15, "PBEsol": 4.13, "RPBE": 3.74}, {"member": "La", "r²SCAN": 1.75, "PBEsol": 1.64, "RPBE": 1.4}, {"member": "Hf", "r²SCAN": -0.99, "PBEsol": -0.92, "RPBE": -0.89}, {"member": "W", "r²SCAN": 1.7, "PBEsol": 1.53, "RPBE": 1.56}, {"member": "Re", "r²SCAN": 2.39, "PBEsol": 2.26, "RPBE": 2.28}, {"member": "Ir", "r²SCAN": 3.1, "PBEsol": 3.15, "RPBE": 2.94}, {"member": "Pt", "r²SCAN": 2.64, "PBEsol": 2.93, "RPBE": 2.42}, {"member": "Au", "r²SCAN": 3.79, "PBEsol": 3.96, "RPBE": 3.5}, {"member": "Bi", "r²SCAN": 5.03, "PBEsol": 4.95, "RPBE": 4.6}]}, {"quantity": "the guest's binding to the vacancy, positive where they attract, in eV", "methods_and_checks": ["Plane-wave PAW DFT, on paths that a learned potential proposed, in cells of 100 to 120 atoms that learned potentials quenched. The other methods are single points on them, and PBEsol's and RPBE's are scaled to their own volumes. This sort of host hasn't been checked. In metallic glasses, changes between guests in the main method's mean activation over the host's own atom missed those in measured activation energies of diffusion by 105% of their size. Sites differ, and one guest's barriers in one host scatter by a median 60% of their mean."], "members": [{"member": "Li", "r²SCAN": 0.21, "PBEsol": 0.06, "RPBE": 0.2}, {"member": "Be", "note": "The guest's places with and without the vacancy are 1.2 Å apart, so the difference between two sites might count as binding."}, {"member": "B", "note": "The guest's places with and without the vacancy are 2.1 Å apart, so the difference between two sites would count as binding."}, {"member": "Na", "note": "Beside the vacancy the guest led to an arrangement that is lower for the host's own atom too, and that gain would count as binding."}, {"member": "Mg", "r²SCAN": 0.34, "PBEsol": 0.24, "RPBE": 0.34}, {"member": "Al", "r²SCAN": -0.02, "PBEsol": -0.02, "RPBE": 0.0}, {"member": "Si", "note": "Its record lists a doubt.", "r²SCAN": 0.37, "PBEsol": 0.18, "RPBE": 0.31}, {"member": "P", "note": "The guest's places with and without the vacancy are 2.7 Å apart, so the difference between two sites would count as binding."}, {"member": "K", "note": "The guest's places with and without the vacancy are 1.1 Å apart, so the difference between two sites might count as binding."}, {"member": "Ti", "r²SCAN": -0.02, "PBEsol": -0.01, "RPBE": 0.01}, {"member": "V", "r²SCAN": -0.26, "PBEsol": -0.32, "RPBE": -0.23}, {"member": "Fe"}, {"member": "Co"}, {"member": "Ni"}, {"member": "Cu", "note": "The guest's places with and without the vacancy are 3.0 Å apart, so the difference between two sites would count as binding."}, {"member": "Zn", "note": "The guest's places with and without the vacancy are 2.9 Å apart, so the difference between two sites would count as binding."}, {"member": "Ga", "note": "The guest's places with and without the vacancy are 2.9 Å apart, so the difference between two sites would count as binding."}, {"member": "Ge", "note": "The guest's places with and without the vacancy are 3.3 Å apart, so the difference between two sites would count as binding."}, {"member": "Y", "note": "Its record lists a doubt.", "r²SCAN": 1.02, "PBEsol": 0.72, "RPBE": 0.89}, {"member": "Zr", "r²SCAN": 0.48, "PBEsol": 0.4, "RPBE": 0.42}, {"member": "Nb", "r²SCAN": 0.03, "PBEsol": 0.02, "RPBE": 0.02}, {"member": "Mo", "r²SCAN": -0.28, "PBEsol": -0.28, "RPBE": -0.24}, {"member": "Ru", "r²SCAN": -0.34, "PBEsol": -0.43, "RPBE": -0.29}, {"member": "Rh", "note": "The guest's places with and without the vacancy are 1.0 Å apart, so the difference between two sites might count as binding."}, {"member": "Pd", "note": "The guest's places with and without the vacancy are 3.0 Å apart, so the difference between two sites would count as binding."}, {"member": "Ag", "note": "The guest's places with and without the vacancy are 3.0 Å apart, so the difference between two sites would count as binding."}, {"member": "In", "note": "The guest's places with and without the vacancy are 2.8 Å apart, so the difference between two sites would count as binding."}, {"member": "Sn", "note": "The guest's places with and without the vacancy are 3.1 Å apart, so the difference between two sites would count as binding."}, {"member": "Sb", "note": "The guest's places with and without the vacancy are 3.1 Å apart, so the difference between two sites would count as binding."}, {"member": "La", "note": "The guest's places with and without the vacancy are 1.3 Å apart, so the difference between two sites might count as binding."}, {"member": "Hf", "r²SCAN": 0.38, "PBEsol": 0.33, "RPBE": 0.36}, {"member": "W", "r²SCAN": -0.31, "PBEsol": -0.3, "RPBE": -0.28}, {"member": "Re", "r²SCAN": -0.45, "PBEsol": -0.55, "RPBE": -0.42}, {"member": "Ir", "note": "The pair falls from its start with hardly any barrier, so that is no resting place."}, {"member": "Pt", "note": "The guest's places with and without the vacancy are 3.1 Å apart, so the difference between two sites would count as binding."}, {"member": "Au", "note": "The guest's places with and without the vacancy are 3.0 Å apart, so the difference between two sites would count as binding."}, {"member": "Bi", "note": "The guest's places with and without the vacancy are 2.8 Å apart, so the difference between two sites would count as binding."}], "agreement": {"margin": 0.05, "all methods": {"on_each_member's_sign": {"agree": 11, "disagree": 0, "too_close_to_tell": 3}, "on_each_pair's_order": {"agree": 79, "disagree": 0, "too_close_to_tell": 12}}, "PBEsol against r²SCAN": {"on_each_member's_sign": {"agree": 11, "disagree": 0, "too_close_to_tell": 3}, "on_each_pair's_order": {"agree": 80, "disagree": 0, "too_close_to_tell": 11}, "mean_difference": -0.0793, "mean_absolute_difference_as_percent_of_the_mean_size": 25.5, "mean_absolute_difference_in_changes_between_members_as_percent_of_their_mean_size": 20.8}, "RPBE against r²SCAN": {"on_each_member's_sign": {"agree": 11, "disagree": 0, "too_close_to_tell": 3}, "on_each_pair's_order": {"agree": 80, "disagree": 0, "too_close_to_tell": 11}, "mean_difference": -0.00429, "mean_absolute_difference_as_percent_of_the_mean_size": 11.5, "mean_absolute_difference_in_changes_between_members_as_percent_of_their_mean_size": 11.6}}}, {"quantity": "the hop's barrier, in eV", "methods_and_checks": ["Plane-wave PAW DFT, on paths that a learned potential proposed, in cells of 100 to 120 atoms that learned potentials quenched. The other methods are single points on them, and PBEsol's and RPBE's are scaled to their own volumes. This sort of host hasn't been checked. In metallic glasses, changes between guests in the main method's mean activation over the host's own atom missed those in measured activation energies of diffusion by 105% of their size. Sites differ, and one guest's barriers in one host scatter by a median 60% of their mean."], "members": [{"member": "Li", "r²SCAN": 0.31, "PBEsol": 0.33, "RPBE": 0.23}, {"member": "Be", "note": "The guest hardly rests at its start, as its path rises by under 0.05 eV, on the band or in the single points."}, {"member": "B", "note": "Its record lists a doubt.", "PBEsol": 0.49, "RPBE": 0.54}, {"member": "Na", "note": "Its record lists a doubt.", "PBEsol": 0.42, "RPBE": 0.35}, {"member": "Mg", "r²SCAN": 0.24, "PBEsol": 0.2, "RPBE": 0.08}, {"member": "Al", "r²SCAN": 0.13, "PBEsol": 0.11, "RPBE": 0.07}, {"member": "Si", "note": "Its record lists a doubt.", "r²SCAN": 0.1, "PBEsol": 0.14, "RPBE": 0.12}, {"member": "P", "note": "The guest hardly rests at its start, as its path rises by under 0.05 eV, on the band or in the single points."}, {"member": "K", "note": "From both sites the guest relaxed to within 1 Å of one place, so it makes no hop between them."}, {"member": "Ti", "r²SCAN": 0.73, "PBEsol": 0.95, "RPBE": 0.56}, {"member": "V", "r²SCAN": 0.49, "PBEsol": 0.63, "RPBE": 0.37}, {"member": "Fe"}, {"member": "Co"}, {"member": "Ni"}, {"member": "Cu", "note": "From both sites the guest relaxed to within 1 Å of one place, so it makes no hop between them."}, {"member": "Zn", "note": "From both sites the guest relaxed to within 1 Å of one place, so it makes no hop between them."}, {"member": "Ga", "note": "From both sites the guest relaxed to within 1 Å of one place, so it makes no hop between them."}, {"member": "Ge", "note": "From both sites the guest relaxed to within 1 Å of one place, so it makes no hop between them."}, {"member": "Y", "note": "Its record lists a doubt.", "r²SCAN": 0.2, "PBEsol": 0.26, "RPBE": -0.01}, {"member": "Zr", "r²SCAN": 0.53, "PBEsol": 0.72, "RPBE": 0.39}, {"member": "Nb", "r²SCAN": 0.38, "PBEsol": 0.54, "RPBE": 0.38}, {"member": "Mo", "r²SCAN": 0.21, "PBEsol": 0.39, "RPBE": 0.22}, {"member": "Ru", "r²SCAN": 0.11, "PBEsol": 0.07, "RPBE": 0.06}, {"member": "Rh", "note": "The guest hardly rests at its start, as its path rises by under 0.05 eV, on the band or in the single points."}, {"member": "Pd", "note": "From both sites the guest relaxed to within 1 Å of one place, so it makes no hop between them."}, {"member": "Ag", "note": "From both sites the guest relaxed to within 1 Å of one place, so it makes no hop between them."}, {"member": "In", "note": "From both sites the guest relaxed to within 1 Å of one place, so it makes no hop between them."}, {"member": "Sn", "note": "From both sites the guest relaxed to within 1 Å of one place, so it makes no hop between them."}, {"member": "Sb", "note": "From both sites the guest relaxed to within 1 Å of one place, so it makes no hop between them."}, {"member": "La", "note": "From both sites the guest relaxed to within 1 Å of one place, so it makes no hop between them."}, {"member": "Hf", "r²SCAN": 0.7, "PBEsol": 0.83, "RPBE": 0.51}, {"member": "Ta", "r²SCAN": 0.5, "PBEsol": 0.61, "RPBE": 0.48}, {"member": "W", "r²SCAN": 0.3, "PBEsol": 0.43, "RPBE": 0.28}, {"member": "Re", "r²SCAN": 0.1, "PBEsol": 0.14, "RPBE": 0.07}, {"member": "Ir", "note": "The guest hardly rests at its start, as its path rises by under 0.05 eV, on the band or in the single points."}, {"member": "Pt", "note": "From both sites the guest relaxed to within 1 Å of one place, so it makes no hop between them."}, {"member": "Au", "note": "From both sites the guest relaxed to within 1 Å of one place, so it makes no hop between them."}, {"member": "Bi", "note": "From both sites the guest relaxed to within 1 Å of one place, so it makes no hop between them."}]}, {"quantity": "the energy of forming the vacancy beside the guest and making the hop, over that for the host's own atom, in eV", "methods_and_checks": ["Plane-wave PAW DFT, on paths that a learned potential proposed, in cells of 100 to 120 atoms that learned potentials quenched. The other methods are single points on them, and PBEsol's and RPBE's are scaled to their own volumes. This sort of host hasn't been checked. In metallic glasses, changes between guests in the main method's mean activation over the host's own atom missed those in measured activation energies of diffusion by 105% of their size. Sites differ, and one guest's barriers in one host scatter by a median 60% of their mean."], "members": [{"member": "Li", "r²SCAN": -0.4, "PBEsol": -0.34, "RPBE": -0.45}, {"member": "Be", "note": "The guest hardly rests at its start, as its path rises by under 0.05 eV, on the band or in the single points."}, {"member": "B", "note": "The guest's places with and without the vacancy are 2.1 Å apart, so the difference between two sites would count as binding."}, {"member": "Na", "note": "Beside the vacancy the guest led to an arrangement that is lower for the host's own atom too, and that gain would count as binding."}, {"member": "Mg", "r²SCAN": -0.6, "PBEsol": -0.65, "RPBE": -0.73}, {"member": "Al", "r²SCAN": -0.35, "PBEsol": -0.47, "RPBE": -0.41}, {"member": "Si", "note": "Its record lists a doubt.", "r²SCAN": -0.77, "PBEsol": -0.65, "RPBE": -0.68}, {"member": "P", "note": "The guest hardly rests at its start, as its path rises by under 0.05 eV, on the band or in the single points."}, {"member": "K", "note": "From both sites the guest relaxed to within 1 Å of one place, so it makes no hop between them."}, {"member": "Ti", "r²SCAN": 0.25, "PBEsol": 0.36, "RPBE": 0.07}, {"member": "V", "r²SCAN": 0.25, "PBEsol": 0.34, "RPBE": 0.12}, {"member": "Fe"}, {"member": "Co"}, {"member": "Ni"}, {"member": "Cu", "note": "From both sites the guest relaxed to within 1 Å of one place, so it makes no hop between them."}, {"member": "Zn", "note": "From both sites the guest relaxed to within 1 Å of one place, so it makes no hop between them."}, {"member": "Ga", "note": "From both sites the guest relaxed to within 1 Å of one place, so it makes no hop between them."}, {"member": "Ge", "note": "From both sites the guest relaxed to within 1 Å of one place, so it makes no hop between them."}, {"member": "Y", "note": "Its record lists a doubt.", "r²SCAN": -1.31, "PBEsol": -1.06, "RPBE": -1.38}, {"member": "Zr", "r²SCAN": -0.45, "PBEsol": -0.29, "RPBE": -0.51}, {"member": "Nb", "r²SCAN": -0.15, "PBEsol": -0.09, "RPBE": -0.11}, {"member": "Mo", "r²SCAN": -0.01, "PBEsol": 0.07, "RPBE": -0.01}, {"member": "Ru", "r²SCAN": -0.06, "PBEsol": -0.1, "RPBE": -0.13}, {"member": "Rh", "note": "The guest hardly rests at its start, as its path rises by under 0.05 eV, on the band or in the single points."}, {"member": "Pd", "note": "From both sites the guest relaxed to within 1 Å of one place, so it makes no hop between them."}, {"member": "Ag", "note": "From both sites the guest relaxed to within 1 Å of one place, so it makes no hop between them."}, {"member": "In", "note": "From both sites the guest relaxed to within 1 Å of one place, so it makes no hop between them."}, {"member": "Sn", "note": "From both sites the guest relaxed to within 1 Å of one place, so it makes no hop between them."}, {"member": "Sb", "note": "From both sites the guest relaxed to within 1 Å of one place, so it makes no hop between them."}, {"member": "La", "note": "From both sites the guest relaxed to within 1 Å of one place, so it makes no hop between them."}, {"member": "Hf", "r²SCAN": -0.18, "PBEsol": -0.11, "RPBE": -0.33}, {"member": "W", "r²SCAN": 0.11, "PBEsol": 0.12, "RPBE": 0.08}, {"member": "Re", "r²SCAN": 0.05, "PBEsol": 0.08, "RPBE": 0.02}, {"member": "Ir", "note": "The guest hardly rests at its start, as its path rises by under 0.05 eV, on the band or in the single points."}, {"member": "Pt", "note": "From both sites the guest relaxed to within 1 Å of one place, so it makes no hop between them."}, {"member": "Au", "note": "From both sites the guest relaxed to within 1 Å of one place, so it makes no hop between them."}, {"member": "Bi", "note": "From both sites the guest relaxed to within 1 Å of one place, so it makes no hop between them."}], "agreement": {"margin": 0.05, "all methods": {"on_each_member's_sign": {"agree": 12, "disagree": 0, "too_close_to_tell": 2}, "on_each_pair's_order": {"agree": 76, "disagree": 1, "too_close_to_tell": 14}}, "PBEsol against r²SCAN": {"on_each_member's_sign": {"agree": 12, "disagree": 0, "too_close_to_tell": 2}, "on_each_pair's_order": {"agree": 79, "disagree": 1, "too_close_to_tell": 11}, "mean_difference": 0.0593, "mean_absolute_difference_as_percent_of_the_mean_size": 25.3, "mean_absolute_difference_in_changes_between_members_as_percent_of_their_mean_size": 21.8}, "RPBE against r²SCAN": {"on_each_member's_sign": {"agree": 12, "disagree": 0, "too_close_to_tell": 2}, "on_each_pair's_order": {"agree": 80, "disagree": 0, "too_close_to_tell": 11}, "mean_difference": -0.0593, "mean_absolute_difference_as_percent_of_the_mean_size": 22.1, "mean_absolute_difference_in_changes_between_members_as_percent_of_their_mean_size": 17.5}}}]}